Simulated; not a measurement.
{"formula": "Li5NbO5", "space_group": "C2/m", "property": "quasiparticle band gap", "method": {"name": "G₀W₀ from r²SCAN, without phonons or spin–orbit coupling, but for the values that name the coupling", "program": "dft", "known_error": "In our tests on 47 oxides of early transition metals, G₀W₀ from r²SCAN was nearly always too wide: by 0.3 eV on average against ten band gaps, and by 1.2 against 37 edges of absorption. With Ti, V or Cr that is probably partly because our basis is incomplete."}, "notes": ["For the gap with spin–orbit coupling, each band edge is moved as the coupling moves it in r²SCAN.", "Excitons absorb light below this gap: by some tens of meV in a covalent semiconductor, by up to several tenths of an eV in an oxide, and by 1 to 4 eV where molecular ions or separate groups, such as NO₂⁻ or VO₄³⁻, hold them.", "The DFT code gives the quasiparticle levels, and our own scripts extrapolate them in plane waves and k-points and interpolate them onto a denser mesh of k-points.", "Coordinates of k are in the reciprocal axes of the conventional cell."], "caution": "The crystal's structure or ground state is in some doubt; see the notes after the results.", "structure": {"cell": {"a": 9.673, "b": 4.01, "c": 5.788, "beta": 108.77}, "sites": [["Li", "2a", 0, 0, 0], ["Li", "4i", 0.2875, 0, 0.1555], ["Li", "4i", 0.3091, 0, 0.6384], ["Nb", "2c", 0, 0, 0.5], ["O", "2d", 0, 0.5, 0.5], ["O", "4i", 0.1462, 0, 0.3263], ["O", "4i", 0.1576, 0, 0.8179]], "relaxed_in": "r²SCAN", "starting_structure": "a calculated one from the Materials Project"}, "values": {"band_gap_eV": 5.43, "gap_type": "indirect", "valence_top_at": "near k = (0, 0.57, 0)", "conduction_bottom_at": "Γ", "least_direct_gap_eV": 5.67, "least_direct_gap_at": "Γ", "numerical_error_eV": 0.07, "quasiparticle_weight_at_valence_top": 0.76, "quasiparticle_weight_at_conduction_bottom": 0.79, "gap_between_the_same_states_in_r²SCAN_eV": 3.59, "gap_between_the_same_states_with_bare_exchange_eV": 14.1, "band_gap_with_spin_orbit_eV": 5.43, "least_direct_gap_with_spin_orbit_eV": 5.65}, "ground_state": {"method": "r²SCAN", "program": "dft", "energy_above_hull_meV_per_atom": 10, "band_gap_eV": 3.59, "magnetic_order": "none"}, "notes_on_the_results": {"notes": ["On 72 k-points, with the screening and the empty bands cut off at 100 eV, G₀W₀'s gap is an unconverged 5.20 eV. Extrapolating the mesh, from 32 and 72 points, changes that by −0.01 eV. Extrapolating the basis, by runs with harder PAW files and cutoffs of up to 260 eV on a coarser mesh, and by a remainder that is fitted to higher cutoffs in small cells, changes it by +0.24 eV. An edge lies between the mesh's points, where the correction is interpolated. The numerical error is about ±0.07 eV, mostly from the basis.", "Spin–orbit coupling changes r²SCAN's gap by under 0.02 eV.", "The remaining notes are on the crystal's structure and ground state.", "Learned potentials relaxed some other structures of this formula and put them higher, and DFT didn't calculate them, so one may still be lower."]}, "run_times": {"this_property": ["G₀W₀@r²SCAN quasiparticle energies with their ground state, 6 runs (11 atoms): from 8 s (2×2×2 k-mesh, 270 bands, 100 eV screening cutoff) to 47 s (2×2×2 k-mesh, 1,041 bands, 260 eV screening cutoff) on 4 vCPUs (AMD EPYC), summing to 2.3 min.", "r²SCAN single point with band energies, 2 runs (11 atoms, 100 k-points): 7 s (bands at 26 k-points) and 7 s (bands at 1 k-point) on 4 vCPUs (AMD EPYC).", "r²SCAN+SOC single point with band energies (11 atoms, 100 k-points, with a search for the band edges over many further k-points): 7 s on 16 vCPUs (AMD EPYC).", "Together these used 12 vCPU-minutes."]}}